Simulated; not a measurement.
{"formula": "CaMg(AsO4)F", "space_group": "C2/c", "property": "phonon spectrum", "method": {"name": "harmonic phonons by finite displacements in r²SCAN", "program": "The DFT code for the forces and phonopy 4.13 for the interpolation, with our own scripts for the force constants and sums", "known_error": "In our tests of r²SCAN on insulators without moments, the highest optical frequency at Γ, without any longitudinal shift, was typically 1.3% from the measured one (91 crystals) and the entropy at 298 K 1.2% (62), with nine in ten within about 6 and 4%, but one soft polar mode was 30% too low."}, "notes": ["The force constants are from frozen waves at 6 distinct wavevectors, on a superlattice that is at least 11 Å across.", "The LO–TO splitting is from Born charges and ε∞ found by perturbation theory with r²SCAN.", "The optical frequencies at Γ are without the shift of the longitudinal modes.", "The sums over the modes are given whether or not the crystal survives to each temperature, and leave out anharmonicity and thermal expansion.", "An instability between the calculated wavevectors could be missed, as could a weak one to a uniform strain.", "The Debye temperature is that of a Debye spectrum with the same mean frequency, and can lie far from the usual one, which rests on the sound waves.", "Wavevectors q are in the reciprocal axes of the conventional cell. After ≡ comes the shortest equivalent one.", "The remaining notes are on the crystal's structure and ground state.", "The gap in r²SCAN is typically 20 to 30% too narrow, by our tests."], "caution": "Some of these results are doubtful; see the notes after them.", "structure": {"cell": {"a": 6.698, "b": 8.944, "c": 7.066, "beta": 113.42}, "sites": [["Ca", "4e", 0, 0.3322, 0.25], ["Mg", "4a", 0, 0, 0], ["As", "4e", 0, 0.6787, 0.25], ["O", "8f", 0.1133, 0.2151, 0.6203], ["O", "8f", 0.179, 0.438, 0.9231], ["F", "4e", 0, 0.0818, 0.25]], "relaxed_in": "r²SCAN", "starting_structure": "a measured one from the Crystallography Open Database"}, "values": {"has_imaginary_modes": false, "highest_frequency_cm-1": 893, "optical_frequencies_at_gamma_cm-1": [54, 97, 118, 120, 147, 152, 162, 185, 190, 216, 219, 232, 240, 243, 244, 260, 264, 282, 289, 293, 319, 329, 329, 337, 363, 388, 388, 402, 410, 435, 441, 447, 457, 462, 498, 521, 593, 799, 803, 807, 814, 837, 844, 853, 864], "highest_longitudinal_frequency_at_gamma_cm-1": 893, "frequencies_at_zone_boundary_cm-1": {"q = (1, 0, 0) ≡ (0, 1, 0)": [60, 83, 109, 116, 136, 141, 142, 143, 164, 184, 190, 210, 211, 216, 217, 236, 243, 245, 252, 253, 264, 289, 293, 315, 336, 344, 357, 365, 373, 389, 403, 435, 438, 444, 460, 470, 472, 491, 534, 593, 811, 824, 828, 830, 834, 841, 864, 883], "q = (1/2, 1/2, 0)": [60, 90, 94, 114, 123, 140, 142, 158, 165, 174, 177, 189, 193, 204, 210, 224, 231, 245, 263, 265, 274, 283, 295, 329, 334, 340, 352, 374, 379, 386, 412, 418, 422, 448, 470, 470, 474, 503, 540, 593, 799, 813, 831, 834, 838, 848, 852, 886], "q = (1/2, 1/2, 1/2)": [69, 94, 107, 120, 124, 130, 148, 168, 176, 182, 182, 185, 193, 198, 213, 213, 241, 259, 260, 277, 295, 297, 301, 319, 334, 336, 351, 376, 379, 388, 394, 396, 416, 432, 452, 464, 486, 490, 578, 585, 799, 813, 822, 834, 843, 845, 851, 890], "q = (0, 0, 1/2)": [71, 71, 78, 78, 118, 118, 142, 142, 176, 176, 197, 197, 204, 204, 228, 228, 230, 230, 269, 269, 303, 303, 316, 316, 332, 332, 364, 364, 378, 378, 407, 407, 431, 431, 460, 460, 469, 469, 587, 587, 800, 800, 812, 812, 848, 848, 880, 880], "q = (1, 0, 1/2) ≡ (0, 1, 1/2)": [98, 98, 120, 120, 138, 138, 159, 159, 170, 170, 189, 189, 200, 200, 226, 226, 242, 242, 265, 265, 303, 303, 312, 312, 324, 324, 363, 363, 389, 389, 407, 407, 428, 428, 450, 450, 477, 477, 577, 577, 816, 816, 832, 832, 841, 841, 869, 869]}, "dispersion_cm-1": {"(ζ, 0, 0)": {"ζ = 0": [0, 0, 0, 54, 98, 118, 120, 147, 152, 165, 185, 207, 216, 220, 237, 240, 243, 244, 260, 264, 282, 289, 293, 319, 329, 337, 363, 374, 388, 388, 410, 429, 435, 441, 457, 462, 498, 501, 521, 593, 803, 807, 814, 827, 844, 853, 864, 881], "ζ = 1/2*": [74, 79, 101, 105, 127, 135, 140, 161, 166, 172, 175, 189, 199, 200, 220, 223, 242, 252, 253, 263, 275, 299, 314, 315, 329, 338, 345, 360, 369, 393, 409, 413, 429, 440, 468, 472, 494, 500, 533, 593, 808, 815, 818, 833, 842, 846, 866, 875], "ζ = 1": [60, 83, 109, 116, 136, 141, 142, 143, 164, 184, 190, 210, 211, 216, 217, 236, 243, 245, 252, 253, 264, 289, 293, 315, 336, 344, 357, 365, 373, 389, 403, 435, 438, 444, 460, 470, 472, 491, 534, 593, 811, 824, 828, 830, 834, 841, 864, 883]}, "(0, ζ, 0)": {"ζ = 0": [0, 0, 0, 54, 97, 118, 120, 149, 152, 162, 185, 190, 216, 219, 232, 240, 243, 247, 260, 264, 282, 289, 310, 324, 329, 329, 363, 375, 388, 402, 409, 429, 435, 447, 457, 462, 477, 498, 544, 593, 799, 803, 814, 836, 837, 844, 864, 893], "ζ = 1/2*": [27, 67, 87, 89, 126, 131, 142, 146, 177, 179, 187, 191, 195, 198, 212, 226, 233, 237, 258, 266, 287, 294, 305, 318, 336, 348, 349, 378, 395, 397, 411, 420, 427, 447, 451, 464, 479, 496, 540, 593, 805, 809, 823, 831, 839, 852, 853, 890], "ζ = 1": [60, 83, 109, 116, 136, 141, 142, 143, 164, 184, 190, 210, 211, 216, 217, 236, 243, 245, 252, 253, 264, 289, 293, 315, 336, 344, 357, 365, 373, 389, 403, 435, 438, 444, 460, 470, 472, 491, 534, 593, 811, 824, 828, 830, 834, 841, 864, 883]}, "(0, 0, ζ)": {"ζ = 0": [0, 0, 0, 54, 118, 120, 133, 147, 152, 170, 185, 195, 216, 221, 237, 240, 243, 244, 260, 264, 289, 293, 297, 319, 329, 337, 352, 363, 388, 388, 410, 435, 440, 441, 457, 460, 462, 498, 521, 622, 799, 803, 807, 814, 844, 853, 864, 891], "ζ = 1/4*": [37, 48, 70, 73, 102, 125, 141, 142, 167, 175, 182, 196, 210, 217, 224, 236, 241, 243, 264, 265, 288, 300, 305, 321, 332, 340, 346, 366, 379, 392, 399, 430, 436, 438, 459, 459, 467, 473, 552, 613, 799, 802, 809, 813, 845, 851, 869, 888], "ζ = 1/2": [71, 71, 78, 78, 118, 118, 142, 142, 176, 176, 197, 197, 204, 204, 228, 228, 230, 230, 269, 269, 303, 303, 316, 316, 332, 332, 364, 364, 378, 378, 407, 407, 431, 431, 460, 460, 469, 469, 587, 587, 800, 800, 812, 812, 848, 848, 880, 880]}}, "density_of_states": {"bin_width_cm-1": 50, "percent_of_modes": [0, 5, 9, 11, 11, 8, 9, 8, 8, 8, 1, 3, 0, 0, 0, 0, 12, 4]}, "mean_frequency_cm-1": 381, "mean_frequency_by_element_cm-1": {"Ca": 195, "Mg": 344, "As": 336, "O": 460, "F": 331}, "debye_temperature_of_the_mean_frequency_K": 730, "widest_gap_cm-1": 173, "branch_groups": [{"branches": 38, "range_cm-1": [0, 503], "kinetic_energy_percent": {"O": 45, "Ca": 16, "F": 13, "Mg": 13, "As": 13}}, {"branches": 2, "range_cm-1": [521, 626], "kinetic_energy_percent": {"Mg": 47, "F": 45}}, {"branches": 8, "range_cm-1": [799, 893], "kinetic_energy_percent": {"O": 85, "As": 14}}], "zero_point_energy_meV_per_atom": 70.8, "vibrational_free_energy_meV_per_atom": {"50 K": 71, "100 K": 69, "200 K": 61, "298 K": 45, "600 K": -39, "1000 K": -205}, "vibrational_entropy_J_per_K_mol_atoms": {"50 K": 1.0, "100 K": 4.4, "200 K": 12.1, "298 K": 18.8, "600 K": 33.5, "1000 K": 45.6}, "isochoric_heat_capacity_J_per_K_mol_atoms": {"50 K": 2.5, "100 K": 7.6, "200 K": 14.8, "298 K": 18.6, "600 K": 22.8, "1000 K": 24.1}, "isochoric_specific_heat_at_298_K_J_per_g_K": 0.669, "mean_on_site_force_constant_N_per_m": {"Ca": 115, "Mg": 195, "As": 815, "O": 262, "F": 149}, "rms_displacement_along_one_axis_at_298_K_Å": null, "rms_displacement_along_one_axis_at_0_K_Å": null, "rms_displacement_by_axis_at_298_K_Å": null}, "ground_state": {"method": "r²SCAN", "program": "dft", "energy_above_hull_meV_per_atom": 0, "magnetic_order": "none"}, "notes_on_the_results": {"notes": ["No mode is imaginary at the wavevectors that were calculated. Between them the interpolation dips to 9i cm⁻¹ in a few modes, which is probably its own error. Calculated directly at q = (0, 1/4, 0), where it gave 8i, the lowest mode is 8 cm⁻¹.", "The zone's boundary is listed only where a wave doubles the cell. The softest mode there has 79% of its kinetic energy on Ca, 10% on As and 10% on O, and moves the atoms mostly along c. Ca moves furthest.", "The displacements are unsettled and may be far off, and the sums at 50 to 200 K are less sure than the rest, since they rest on the longest waves, which the interpolation makes too soft.", "The dispersion's lines are in the reciprocal axes of the conventional cell, and run from Γ up to the wave that doubles the primitive cell. A point with * is interpolated, which is least sure for the lowest branches, and can make a real mode imaginary. At ζ = 0 the longitudinal modes have their shift for that direction. Here the interpolation may well make the lowest modes too soft."]}, "run_times": {"this_property": ["r²SCAN single point, 32 runs (16 atoms): from 13 s to 35 s (both of those: 4×4×4 k-mesh) on 4 vCPUs (AMD EPYC), summing to 14 min.", "r²SCAN single point, 104 runs: from 9 s (32 atoms, 32 k-points) to 93 s (128 atoms, 12 k-points) on 16 vCPUs (AMD EPYC), summing to 36 min.", "r²SCAN DFPT permittivity and Born charges with their ground state (16 atoms, 48 k-points, further k-points of its own for the field's response): 12 s on 16 vCPUs (AMD EPYC).", "phonopy, phonon spectrum and thermal properties from given force constants (16 atoms): 13 s on 4 vCPUs (Intel Xeon).", "phonopy, phonon density of states from given force constants (16 atoms): 5 s on 4 vCPUs (Intel Xeon).", "phonopy, phonon dispersion from given force constants (16 atoms): 2 s on 4 vCPUs (Intel Xeon).", "Together these used 11 vCPU-hours."]}}